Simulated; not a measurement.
{"formula": "Fe5Co24", "space_group": "I-43m", "property": "magnetic moments under pressure", "method": {"name": "r²SCAN, from cells of slightly less and more volume with the shape and atoms relaxed, at 0 K", "program": "dft", "known_error": "In our tests of r²SCAN on three strongly magnetic metals, the net moment's fall with pressure was within 12% of the measured one in two of them, but three times too small in YFe₂, and in 29 crystals whose d ln m/d ln V was 1 or more, another meta-GGA found no magnetic order in half, and typically differed by a factor of two in the rest."}, "notes": ["The remaining notes are on the crystal's structure and ground state.", "r²SCAN puts the magnetic metals Cr, Fe and Co too low in energy beside many of their compounds, so one that has been made can seem unstable, most of all where that element is among its competing phases.", "r²SCAN can give a metal moments that are too large, or that the real one lacks, and can choose the wrong order."], "values": {"log_moment_slope_with_log_volume": 0.43, "hydrostatic_bulk_modulus_GPa": 217}, "structure": {"cell": {"a": 8.614}, "sites": [["Fe", "2a", 0, 0, 0], ["Fe", "8c", 0.1833, 0.1833, 0.1833], ["Co", "24g", 0.0912, 0.0912, 0.7171], ["Co", "24g", 0.1419, 0.1419, 0.4592]], "relaxed_in": "r²SCAN", "starting_structure": "a calculated one from the Alexandria database"}, "ground_state": {"method": "r²SCAN", "program": "dft", "energy_above_hull_meV_per_atom": 61, "magnetic_order": "ferromagnetic"}, "notes_on_the_results": {"notes": ["With 2% less and more volume (steps of 0.02 in ln V), and the shape and atoms relaxed, in the same magnetic order, the pressure changes by +4.50 and −4.17 GPa, which is a bulk modulus of 217 GPa.", "The integral of the spin density's size, which is 2.30 μB per atom, changes by −0.93% when squeezed and by +0.80% when stretched, so d ln m/d ln V is 0.43. The net moment changes by −0.409 and +0.299 μB per formula unit."]}, "run_times": {"this_property": ["r²SCAN relaxation in a fixed cell, 3 runs (29 atoms, 7×7×7 k-mesh, spin-polarised, 3 steps): 51 to 98 s each on 16 vCPUs, summing to 3.9 min."]}}